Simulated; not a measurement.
{"formula": "Hf4SnSiC2", "space_group": "P-6m2", "property": "relaxed structure and formation energy", "method": {"name": "r²SCAN", "program": "dft", "known_error": "On alloys and other crystals with few anions or none in our tests, it missed measured formation enthalpies by 0.05 eV per atom and volumes by 1.5% on average. Its competing phases and elements may have used any of our builds. Put on one zero, their energies agreed within 0.13 meV per atom in nine of ten, but about one magnetic run in fifty ended in another state."}, "notes": ["A learned potential took the relaxation's first steps, and DFT finished it. No distortion of lower symmetry was looked for, except any that an order of spins or orbitals brings, so the crystal may be unstable against one.", "The values with spin–orbit coupling rest on a further run, with no atom moved. All the others leave it out.", "The hull is built from a list of measured and predicted phases of these elements, in the same method. Most of those were relaxed by a learned potential and then loosely by DFT, which in a few left the potential's cell as it was.", "In our tests the cohesive energies of 22 transition metals missed by 0.4 eV per atom on average, and a compound carries its elements' errors in proportion.", "The states at the Fermi level are averaged over about 0.1 eV.", "A label such as Hf1 counts that element's sites, in the structure's order.", "Our list of phases has no other structure of this formula, so none was compared.", "r²SCAN puts grey tin, the reference for Sn, about 0.1 eV per atom too far below white tin, the metal (against the real difference in Mehl et al., arXiv:2010.07168). So a metal's formation energy can be about 0.1 eV too high for each Sn atom, as our fit to measured intermetallics also finds, with a wide scatter. That changes its energy above the hull only where elemental Sn is a competing phase."], "structure": {"cell": {"a": 3.302, "c": 13.874}, "sites": [["Hf", "2g", 0, 0, 0.3526], ["Hf", "2h", "1/3", "2/3", 0.1726], ["Sn", "1a", 0, 0, 0], ["Si", "1d", "1/3", "2/3", 0.5], ["C", "2i", "2/3", "1/3", 0.2613]], "relaxed_in": "r²SCAN", "before_relaxation": {"source": "a calculated one from the Open Quantum Materials Database", "space_group": "P-6m2", "cell": {"a": 3.304, "c": 13.973}, "sites": [["Hf", "2g", 0, 0, 0.352], ["Hf", "2h", "1/3", "2/3", 0.1727], ["Sn", "1a", 0, 0, 0], ["Si", "1d", "1/3", "2/3", 0.5], ["C", "2i", "2/3", "1/3", 0.261]]}}, "values": {"formation_energy_eV_per_atom": -0.839, "energy_above_hull_meV_per_atom": 87, "cohesive_energy_eV_per_atom": 6.91, "band_gap_eV": 0.0, "states_at_fermi_level_per_eV_per_atom": 0.28, "unenhanced_sommerfeld_coefficient_mJ_per_K2_per_mol_of_atoms": 0.66, "density_g_per_cm3": 11.21, "volume_Å3_per_atom": 16.38, "magnetic_order": "none", "formation_energy_with_spin_orbit_eV_per_atom": -0.84, "band_gap_with_spin_orbit_eV": 0.0, "states_at_fermi_level_with_spin_orbit_per_eV_per_atom": 0.29, "dimensions_of_bonding": 3, "is_polar": false, "nearest_neighbours_Å": {"Hf–C": 2.27, "Hf–Si": 2.8, "Hf–Sn": 3.06}, "neighbours": {"Hf1": "3 C at 2.29 Å, 3 Si at 2.80 Å and 9 Hf (3 at 3.14 and 6 at 3.30 Å)", "Hf2": "3 C at 2.27 Å, 3 Sn at 3.06 Å and 9 Hf (3 at 3.14 and 6 at 3.30 Å)", "Sn": "6 Hf at 3.06 Å and 6 Sn at 3.30 Å [anticuboctahedron]", "Si": "6 Hf at 2.80 Å [distorted trigonal prism]", "C": "6 Hf (3 at 2.27 and 3 at 2.29 Å) [CHf₆ octahedron, angles 87 to 93°]"}, "shortest_distances_of_other_pairs_Å": {"Si–Si": 3.3}, "lowest_mixture_of_other_formulas": [{"formula": "Hf3SnC2", "space_group": "P6_3/mmc", "share_of_atoms": 0.75, "formation_energy_eV_per_atom": -0.948, "structure_is_by_analogy": true}, {"formula": "HfSi", "space_group": "Pnma", "share_of_atoms": 0.25, "formation_energy_eV_per_atom": -0.857, "structure_is_from": "the Materials Project"}], "energy_above_that_mixture_meV_per_atom": 87}, "notes_on_the_results": {"notes": ["Through its 3 C, each Hf shares edges with 3 Hf, and corners with 9 Hf (Hf–C–Hf 92 to 179°). That count leaves out Sn and Si.", "The formation energy is relative to hcp Hf, grey Sn, diamond Si and graphite.", "No lower state came from starting with parallel spins."]}, "run_times": {"relaxation_and_ground_state": ["The learned potential PET-MAD, first guess at the structure, which DFT may not use (8 atoms): 12 s on 4 vCPUs (Intel Xeon).", "r²SCAN single point, 5 runs (8 atoms): from 9 s (363 k-points, light settings) to 32 s (900 k-points) on 4 vCPUs, summing to 94 s.", "r²SCAN relaxation (8 atoms, 363 k-points, 5 steps): 28 s on 4 vCPUs (Intel Xeon).", "r²SCAN relaxation (8 atoms, 900 k-points, 5 steps): 13 s on 16 vCPUs (AMD EPYC).", "r²SCAN single point with band energies (8 atoms, 432 k-points, bands at 150 k-points): 36 s on 4 vCPUs (Intel Xeon).", "r²SCAN single point with density of states (8 atoms, 243 k-points, 1,944-point k-mesh for the density of states): 31 s on 4 vCPUs (Intel Xeon).", "r²SCAN+SOC single point with density of states (8 atoms, 243 k-points, 1,944-point k-mesh for the density of states): 24 s on 16 vCPUs (AMD EPYC).", "Together these used 23 vCPU-minutes."]}}